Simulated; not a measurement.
{"material": "amorphous SiO₂/largely crystalline HfO₂ with an oxide layer of Zr, at 10.9×10¹⁴ cations/cm²", "family": "thinner and thicker dipole layers between amorphous silica and largely crystalline hafnia", "design": {"dopant": "Zr", "codopant": null, "share": 50, "cations": 12}, "added_cations_1e14_per_cm2": {"Zr": 10.88}, "method": "Learned potentials made this structure. NEP89 quenched the two films, and PET-MAD relaxed them, and then, with every mass set to 25 u, melted the middle of the stack at 5000 K, held it at 3200 K for 4.5 ps, cooled it to 1400 K in 9 ps and then to 100 K, and relaxed it. r²SCAN at 500 eV (PAW, Γ point, dipole correction) then relaxed it for up to 12 steps, towards 0.12 eV/Å. Atoms tagged 0 stayed where the potentials put them, and those tagged 2 moved as one body. The undoped stacks' and crystalline oxides' values were calculated beforehand in the DFT code, with the same PAW files. A threshold shift is the vacuum step of a blank, which is the same stack with a layer of HfO₂, less this stack's. The blank's layer has as many cations as this one. What HSE06 adds to the blank is taken from a blank with eight. No cell was tested for whether bonds still join the silica to the hafnia.", "check_against_measurements": "At this dose the method failed its check. With La, Al and Y, mean shifts from the blank were 0.37 V off, where predicting no shift gives 0.29, though the three came out in the measured order. From the stack with no layer, which wasn't the check's zero, they were 0.20 V off. The measured values were interpolated or scaled from other doses, and the other elements and quantities are unchecked at this one. No measured shift was compared for Zr.", "limits": "There is no silicon channel, gate metal or fixed charge, and the layer was put at the interface by hand. The potentials have no explicit long-range electrostatics. PET-MAD's energies favour large dipoles more than r²SCAN's do, so it probably exaggerates differences between layers. The slab's free faces can set its gap. The melt's height is fixed by an assumed volume for each oxide, which the added thickness mostly repeats.", "note": "This is one small glass. Its step scatters from glass to glass by 0.6 to 1.2 V, depending on the layer, so only the mean of many is a prediction. A state's shares are as the DFT code divides it among the atoms, and another division would give other shares.", "zero_of_the_shifts": "The blank only adds HfO₂ to HfO₂, which should shift nothing, yet its vacuum step lies 0.41 ± 0.05 V from that of the stack with no layer, for an unknown cause. So the zero of these shifts is unsure by about that much, and those from the blank were mostly more negative than the measured ones. This layer's mean shift is negative from the blank and positive from the stack with no layer, so the calculation doesn't show which way it moves a threshold.", "threshold_shift_of_all_cells_V": {"mean": -0.118, "standard_error": 0.066, "cells": 128, "mean_from_the_stack_with_no_layer": 0.292}, "r2SCAN": {"vacuum_step_hafnia_less_silica_eV": -0.05, "slab_gap_eV": 3.278, "highest_filled_state_shares": {"Si": 0.0, "O": 0.95, "Hf": 0.05, "Zr": 0.0}, "lowest_empty_state_shares": {"Si": 0.02, "O": 0.34, "Hf": 0.02, "Zr": 0.62}, "threshold_shift_V": -1.453, "largest_force_left_eV_per_angstrom": 0.087, "dopants": {"Zr": {"effective_coordination_number": 4.9, "oxygen_bond_angstrom": 2.062, "share_of_its_oxygens_on_Si": 0.27, "share_of_its_oxygens_on_Hf": 0.51}}, "Si_O_Si_bridges": 43, "oxygens_on_one_Si": 10, "O_O_bonds": 0}, "structure_from_the_learned_potentials": {"cell_angstrom": [10.5, 10.5, 30.0], "elements": "Si O O Si O O Si O O O O O O O O O O O Si Si O Si O O O O Si Si O O Si O O Si Si O Si O Si Si O O O O Si Si O O O O O O O Si Si O O O Si Si Si O O Si O O O Si O O O Si O O O O Hf O O O O Hf O O O O Hf O O O O O O Hf O Hf O O Hf O O O O Hf Hf Hf Hf Hf O Hf Hf Hf Hf O Hf Hf Hf O Hf O O O O Hf O Hf O O O O O O O O O O Hf O O Hf O Hf O O Zr O O O O Zr Zr O Zr O Zr O O O O O Zr O Zr O O Zr Zr O O O Zr O Zr O O O O O O Zr", "tags": "001001101000110110010000100110111011001001111000011011011100100101110101111211211112112222121222212212221121211121221122111221112212122211222112111111111111111111111111111111111111", "positions_angstrom": [[9.808, 4.388, 5.846], [6.827, 3.411, 7.64], [0.09, 7.226, 13.52], [0.954, 9.727, 6.294], [6.502, 7.398, 5.298], [5.046, 6.576, 9.648], [3.028, 4.512, 9.038], [2.878, 5.903, 8.202], [8.422, 7.532, 9.638], [0.759, 0.532, 5.308], [5.803, 4.938, 5.85], [9.678, 7.114, 7.302], [2.018, 8.973, 14.663], [5.378, 5.565, 12.276], [9.866, 4.404, 7.461], [3.431, 8.332, 9.502], [10.413, 0.736, 11.279], [4.779, 7.23, 7.135], [6.358, 0.833, 6.282], [9.356, 10.083, 10.784], [8.28, 4.0, 5.452], [10.03, 7.358, 5.739], [0.396, 3.266, 5.354], [7.738, 0.859, 7.181], [6.158, 4.297, 10.119], [0.888, 8.255, 5.613], [6.811, 3.658, 6.044], [9.697, 6.999, 10.476], [2.51, 1.114, 13.65], [4.859, 0.7, 6.998], [0.057, 4.349, 8.951], [2.702, 8.697, 12.051], [8.95, 2.527, 15.01], [3.263, 0.778, 7.432], [5.809, 3.3, 8.898], [3.49, 4.798, 10.576], [3.914, 7.117, 8.478], [10.159, 9.804, 7.316], [4.393, 1.156, 10.188], [6.037, 6.415, 6.493], [4.265, 3.652, 8.459], [9.542, 2.912, 12.528], [5.729, 1.797, 9.519], [1.595, 3.848, 8.835], [5.054, 5.343, 10.728], [0.844, 1.93, 6.159], [7.196, 6.24, 7.652], [6.655, 10.052, 5.301], [10.175, 5.834, 5.172], [3.542, 3.542, 13.594], [0.025, 5.89, 9.613], [2.39, 1.992, 6.722], [10.261, 8.583, 10.929], [2.862, 2.371, 12.678], [7.415, 8.677, 5.695], [1.538, 2.762, 11.771], [9.998, 3.215, 10.009], [3.239, 0.983, 9.042], [9.21, 0.554, 7.828], [8.287, 7.394, 8.07], [0.023, 2.414, 11.356], [6.299, 2.237, 5.437], [8.869, 8.301, 5.051], [3.98, 8.799, 11.03], [10.222, 1.77, 7.358], [2.957, 6.212, 14.142], [8.017, 9.823, 11.642], [9.721, 3.538, 14.01], [7.6, 8.695, 7.337], [8.924, 0.136, 9.348], [2.43, 9.941, 6.962], [9.184, 6.437, 13.322], [1.365, 8.855, 20.616], [0.53, 0.786, 16.088], [6.05, 5.398, 21.283], [6.235, 9.053, 24.938], [4.24, 3.169, 17.218], [9.702, 7.909, 21.123], [2.736, 9.056, 24.94], [9.598, 2.73, 21.071], [0.467, 0.626, 19.064], [9.822, 9.364, 19.727], [6.011, 8.57, 17.432], [4.481, 6.65, 22.936], [7.927, 5.311, 19.46], [9.702, 3.44, 17.475], [4.479, 2.653, 24.512], [9.733, 6.614, 24.897], [0.983, 9.375, 23.127], [2.733, 3.801, 24.949], [9.149, 8.902, 16.368], [6.23, 1.36, 24.883], [5.245, 6.059, 18.88], [2.733, 10.49, 23.406], [0.975, 1.405, 22.927], [6.235, 10.491, 23.41], [4.479, 1.4, 22.926], [5.444, 0.454, 18.633], [9.734, 10.495, 23.413], [9.735, 9.058, 24.944], [9.829, 5.379, 21.313], [4.484, 9.373, 23.121], [7.983, 1.404, 22.93], [4.485, 7.907, 24.516], [0.841, 1.597, 20.825], [7.96, 1.515, 20.775], [0.98, 2.653, 24.517], [9.633, 4.166, 19.6], [6.228, 3.801, 24.939], [1.021, 6.755, 20.704], [4.69, 1.283, 20.469], [8.065, 6.78, 20.818], [7.986, 7.907, 24.517], [0.017, 5.971, 18.993], [6.231, 5.241, 23.416], [2.732, 5.242, 23.422], [4.424, 6.841, 20.602], [7.883, 2.865, 19.158], [0.984, 7.909, 24.522], [9.731, 1.362, 24.887], [7.918, 6.167, 16.813], [2.774, 0.836, 20.938], [2.781, 10.351, 17.483], [9.733, 5.244, 23.423], [7.986, 6.653, 22.934], [6.45, 9.252, 19.449], [9.774, 0.24, 21.324], [4.345, 2.958, 19.214], [7.984, 4.127, 23.13], [7.987, 9.376, 23.124], [0.467, 8.521, 18.247], [2.733, 6.614, 24.893], [6.243, 0.093, 21.191], [2.729, 1.359, 24.878], [0.982, 4.128, 23.135], [6.236, 6.611, 24.887], [5.78, 10.454, 16.545], [1.034, 3.121, 19.469], [4.478, 4.124, 23.124], [7.981, 2.655, 24.516], [9.73, 3.804, 24.949], [2.47, 9.001, 19.006], [0.69, 6.186, 16.253], [0.979, 6.656, 22.939], [2.641, 0.274, 15.56], [7.468, 1.198, 16.67], [2.747, 5.748, 21.335], [6.359, 7.856, 20.894], [2.659, 7.051, 19.266], [1.947, 4.976, 15.446], [4.994, 4.889, 14.161], [8.113, 0.023, 19.396], [6.972, 8.993, 13.093], [6.168, 2.596, 21.025], [0.802, 8.986, 13.083], [9.037, 5.031, 14.074], [5.091, 8.329, 12.278], [4.325, 8.854, 19.906], [2.232, 3.147, 16.79], [4.016, 4.907, 16.167], [6.027, 6.474, 16.98], [3.932, 1.976, 11.489], [9.764, 7.121, 17.349], [4.405, 9.579, 15.206], [5.365, 6.922, 14.986], [9.091, 0.094, 15.515], [0.709, 2.131, 17.643], [7.949, 7.429, 13.632], [7.025, 10.079, 14.724], [8.265, 8.028, 19.067], [6.222, 4.145, 19.68], [4.752, 10.174, 10.712], [7.766, 3.192, 16.605], [0.76, 3.762, 14.42], [9.16, 6.17, 11.722], [4.483, 1.515, 16.134], [6.471, 3.973, 15.053], [9.818, 10.041, 13.733], [6.112, 4.038, 17.536], [3.817, 7.988, 14.036]]}, "structure_after_r2SCAN": {"cell_angstrom": [10.5, 10.5, 30.0], "elements": "Si O O Si O O Si O O O O O O O O O O O Si Si O Si O O O O Si Si O O Si O O Si Si O Si O Si Si O O O O Si Si O O O O O O O Si Si O O O Si Si Si O O Si O O O Si O O O Si O O O O Hf O O O O Hf O O O O Hf O O O O O O Hf O Hf O O Hf O O O O Hf Hf Hf Hf Hf O Hf Hf Hf Hf O Hf Hf Hf O Hf O O O O Hf O Hf O O O O O O O O O O Hf O O Hf O Hf O O Zr O O O O Zr Zr O Zr O Zr O O O O O Zr O Zr O O Zr Zr O O O Zr O Zr O O O O O O Zr", "tags": "001001101000110110010000100110111011001001111000011011011100100101110101111211211112112222121222212212221121211121221122111221112212122211222112111111111111111111111111111111111111", "positions_angstrom": [[9.808, 4.388, 5.846], [6.827, 3.411, 7.64], [-0.071, 7.13, 13.497], [0.954, 9.727, 6.294], [6.502, 7.398, 5.298], [5.049, 6.586, 9.62], [3.023, 4.512, 9.035], [2.878, 5.903, 8.202], [8.386, 7.506, 9.632], [0.759, 0.532, 5.308], [5.803, 4.938, 5.85], [9.678, 7.114, 7.302], [1.891, 8.956, 14.604], [5.397, 5.585, 12.228], [9.866, 4.404, 7.461], [3.403, 8.346, 9.454], [10.349, 0.731, 11.201], [4.779, 7.23, 7.135], [6.358, 0.833, 6.282], [9.298, 10.057, 10.766], [8.28, 4.0, 5.452], [10.03, 7.358, 5.739], [0.396, 3.266, 5.354], [7.738, 0.859, 7.181], [6.166, 4.304, 10.097], [0.888, 8.255, 5.613], [6.811, 3.658, 6.044], [9.658, 6.964, 10.465], [2.407, 1.13, 13.51], [4.859, 0.7, 6.998], [0.051, 4.347, 8.941], [2.57, 8.723, 11.979], [8.778, 2.457, 14.857], [3.263, 0.778, 7.432], [5.806, 3.295, 8.898], [3.494, 4.82, 10.559], [3.914, 7.117, 8.478], [10.159, 9.804, 7.316], [4.357, 1.183, 10.184], [6.037, 6.415, 6.493], [4.265, 3.652, 8.459], [9.38, 2.872, 12.39], [5.712, 1.793, 9.521], [1.59, 3.848, 8.833], [5.063, 5.355, 10.696], [0.844, 1.93, 6.159], [7.196, 6.24, 7.652], [6.655, 10.052, 5.301], [10.175, 5.834, 5.172], [3.349, 3.601, 13.496], [0.025, 5.884, 9.603], [2.39, 1.992, 6.722], [10.202, 8.548, 10.913], [2.739, 2.407, 12.579], [7.415, 8.677, 5.695], [1.432, 2.784, 11.654], [9.928, 3.196, 9.917], [3.217, 0.991, 9.031], [9.21, 0.554, 7.828], [8.287, 7.394, 8.07], [-0.078, 2.394, 11.271], [6.299, 2.237, 5.437], [8.869, 8.301, 5.051], [3.869, 8.824, 10.997], [10.222, 1.77, 7.358], [2.797, 6.238, 13.962], [7.908, 9.777, 11.516], [9.539, 3.484, 13.88], [7.6, 8.695, 7.337], [8.887, 0.089, 9.314], [2.43, 9.941, 6.962], [9.017, 6.368, 13.252], [1.179, 8.909, 20.409], [0.374, 0.794, 15.851], [5.866, 5.436, 21.033], [6.057, 9.093, 24.679], [4.084, 3.163, 17.024], [9.533, 7.936, 20.889], [2.559, 9.096, 24.681], [9.417, 2.771, 20.806], [0.279, 0.648, 18.838], [9.645, 9.383, 19.493], [5.888, 8.6, 17.24], [4.304, 6.69, 22.676], [7.757, 5.315, 19.223], [9.572, 3.431, 17.246], [4.302, 2.693, 24.253], [9.555, 6.654, 24.638], [0.805, 9.415, 22.868], [2.555, 3.841, 24.69], [9.043, 8.907, 16.142], [6.053, 1.4, 24.624], [5.073, 6.089, 18.664], [2.556, 10.53, 23.147], [0.798, 1.445, 22.668], [6.057, 10.531, 23.151], [4.301, 1.44, 22.667], [5.279, 0.49, 18.404], [9.557, 10.535, 23.154], [9.557, 9.098, 24.685], [9.662, 5.411, 21.05], [4.306, 9.413, 22.862], [7.806, 1.444, 22.671], [4.307, 7.947, 24.257], [0.664, 1.631, 20.588], [7.792, 1.543, 20.525], [0.803, 2.693, 24.258], [9.478, 4.192, 19.346], [6.05, 3.841, 24.68], [0.862, 6.798, 20.467], [4.515, 1.32, 20.264], [7.908, 6.802, 20.574], [7.808, 7.947, 24.258], [-0.129, 5.99, 18.756], [6.054, 5.281, 23.157], [2.554, 5.282, 23.163], [4.251, 6.886, 20.386], [7.706, 2.868, 18.866], [0.806, 7.949, 24.263], [9.554, 1.402, 24.628], [7.816, 6.18, 16.604], [2.592, 0.839, 20.679], [2.559, 10.55, 17.365], [9.556, 5.284, 23.164], [7.809, 6.693, 22.676], [6.291, 9.282, 19.245], [9.593, 0.283, 21.068], [4.162, 2.977, 19.01], [7.806, 4.167, 22.87], [7.81, 9.416, 22.865], [0.328, 8.551, 18.036], [2.556, 6.654, 24.634], [6.08, 0.134, 20.944], [2.551, 1.399, 24.618], [0.805, 4.168, 22.876], [6.059, 6.651, 24.628], [5.644, 10.486, 16.375], [0.887, 3.141, 19.229], [4.301, 4.164, 22.865], [7.804, 2.695, 24.258], [9.553, 3.844, 24.69], [2.305, 9.105, 18.844], [0.558, 6.135, 16.051], [0.802, 6.696, 22.68], [2.506, 0.309, 15.412], [7.356, 1.153, 16.501], [2.575, 5.767, 21.077], [6.2, 7.884, 20.667], [2.5, 7.145, 19.054], [1.811, 4.935, 15.223], [4.888, 4.868, 14.062], [7.941, 0.04, 19.158], [6.845, 8.959, 12.956], [6.015, 2.632, 20.788], [0.671, 8.874, 13.046], [8.823, 4.956, 13.978], [4.959, 8.273, 12.186], [4.168, 8.916, 19.704], [2.102, 3.101, 16.533], [3.847, 4.895, 15.981], [5.939, 6.532, 16.841], [3.869, 2.057, 11.43], [9.654, 7.127, 17.124], [4.25, 9.57, 15.115], [5.226, 6.906, 14.876], [8.956, 0.109, 15.311], [0.584, 2.116, 17.428], [7.788, 7.375, 13.507], [6.885, 10.069, 14.536], [8.103, 8.036, 18.831], [6.046, 4.172, 19.458], [4.664, 10.204, 10.741], [7.622, 3.15, 16.493], [0.584, 3.718, 14.233], [9.073, 6.091, 11.652], [4.362, 1.53, 15.916], [6.311, 3.879, 14.892], [9.674, 9.983, 13.521], [5.943, 4.05, 17.333], [3.688, 7.98, 13.952]]}, "run_times": ["melt and quench of 2 cells with the learned potential PET-MAD, 64 runs (180 atoms): 3,702 to 5,894 s each on 4 vCPUs (AMD EPYC, Intel Xeon).", "r²SCAN relaxation, 128 runs (180 atoms): 91 to 1,520 s each on 16 vCPUs (AMD EPYC, Intel Xeon).", "HSE06 single point, 4 runs (180 atoms): 464 to 622 s each on 16 vCPUs (AMD EPYC)."]}